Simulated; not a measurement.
{"material": "amorphous Zr₄₇Mg₃₀Ti₂₃ oxide", "family": "amorphous high-κ oxides", "design": {"base": "Zr", "second": "Mg", "second_percent": 30, "third": "Ti", "third_percent": 23, "fourth": null, "fourth_percent": 0, "nitrogen": 0}, "nominal_atomic_percent": {"Mg": 11.11, "O": 62.96, "Ti": 8.52, "Zr": 17.41}, "method": "One cell of this glass, which learned potentials quenched from the melt and DFT then relaxed. One cell's values scatter about the glass's. Springs kept the hot anions from pairing. So fast a quench leaves more disorder than a real glass has, and the composition may really crystallise or unmix. VASP then calculated the cells in r²SCAN+rVV10 at one k-point, without spin. A cell counts as relaxed if no force is over 0.15 eV/Å. A learned potential proposes how the ions follow a strain or a field, and directions in which it slides are pinned. That can leave one cell's modulus a fifth too high. The moduli are Voigt's averages, an upper bound. Neighbours are counted within 1.32 times the cation's usual distance to its three nearest anions, and their means are over the cations. The mean bond length averages each kind of bond's median. The formation energy is from the elements' crystals and molecules, whose runs had their own cutoff and k-meshes, with no correction. The electrons' responses are plain r²SCAN's. The spectrum is of independent electrons on a finer mesh, with the empty bands raised by HSE06's shift. Tauc's line is fitted where α is 30,000 to 200,000 per cm, and no gap is given where it ends well below the cells' lowest transitions. The index is at 633 nm, from ε∞ in a finite field, with that spectrum's dispersion.", "check_against_measurements": {"summary": "Against measurements on dense films and bulk glasses of oxides and oxynitrides, this method's mean error, and its root-mean-square error in a change, were: density 1% low and 5% (45 cases); Young's modulus 18% low and 21% (29 cases); index 1% high and 3% (34 cases); dielectric constant κ 3% low and 37% (76 cases); Tauc gap 13% low and 23% (31 cases, and 1 with no value). Over amorphous materials of all sorts, they were 1% high and 2% for 50 bond lengths, and 1% high and 13% for 53 coordination numbers. No formation energy or thermal conductivity was compared.", "properties": {"density": {"bar": "met", "least_change_taken_as_resolved": "12%"}, "Young's modulus": {"bar": "missed, with an error in a change of 21% (23% among films), against a bar of 11% and 64% for predicting no change", "least_change_taken_as_resolved": "26%"}, "refractive index": {"bar": "missed, with an error in a change of 4.1% among films, against a bar of 3.5% and 19% for predicting no change", "least_change_taken_as_resolved": "7%"}, "dielectric constant κ": {"bar": "missed, with an error in a change of 37% (45% among films), against a bar of 15% and 90% for predicting no change", "least_change_taken_as_resolved": "57%"}, "Tauc gap": {"bar": "missed, with an error in a change of 23%, against a bar of 9% and 39% for predicting no change", "least_change_taken_as_resolved": "26%"}, "mean bond length": {"bar": "missed, with an error in a change of 2.7% among films, against a bar of 2% and 22% for predicting no change", "least_change_taken_as_resolved": "4%"}, "mean coordination number": {"bar": "missed, with an error in a change of 13% (15% among films), against a bar of 10% and 69% for predicting no change", "least_change_taken_as_resolved": "17%"}}}, "known_limit": "In the comparison with measurements, five of nine films with much La or Zr had a calculated κ of 1.6 to 1.8 times the measured one, though two of LaLuO₃ had a third too little. So a rise in κ that comes from adding either may not be real.", "atoms_in_the_cell": {"Mg": 11, "O": 61, "Ti": 8, "Zr": 17}, "density_g_per_cm3": 4.563, "youngs_modulus_gpa": 128.431, "mean_coordination": 5.833, "mean_bond_length_angstrom": 2.08, "formation_energy_ev_per_atom": -3.415, "static_dielectric_constant": 20.137, "refractive_index": 2.104, "tauc_gap_ev": 4.283, "bulk_modulus_gpa": 125.612, "shear_modulus_gpa": 48.297, "electronic_dielectric_constant": 4.26, "hse06_gap_between_levels_at_gamma_ev": 3.837, "failures": [], "structure_from_the_learned_potential": {"cubic_cell_side_angstrom": 10.511, "positions_angstrom": {"Mg": [[5.968, 4.265, 0.512], [0.425, 7.517, 0.247], [4.973, 1.491, 2.39], [5.95, 4.89, 5.743], [9.8, 9.786, 9.452], [8.101, 4.025, 8.291], [3.497, 4.467, 3.388], [5.089, 8.927, 10.31], [8.216, 6.857, 6.811], [0.335, 5.45, 8.978], [8.406, 2.717, 1.243]], "O": [[4.325, 5.579, 6.927], [1.266, 8.147, 1.864], [4.836, 5.704, 4.323], [10.472, 2.651, 1.13], [1.747, 5.762, 10.474], [1.691, 8.958, 4.176], [2.032, 3.741, 4.687], [2.629, 6.354, 3.421], [4.269, 8.18, 3.806], [4.138, 2.659, 3.667], [8.983, 0.648, 5.599], [2.628, 8.242, 7.048], [9.527, 6.13, 10.199], [4.911, 8.4, 6.058], [7.731, 4.614, 1.65], [7.079, 3.714, 4.624], [4.312, 4.794, 9.424], [1.798, 4.923, 7.738], [5.824, 0.371, 0.175], [7.796, 6.276, 4.978], [10.454, 4.994, 3.94], [9.038, 9.864, 3.135], [6.707, 6.822, 2.62], [7.043, 1.483, 2.489], [0.586, 10.158, 6.511], [7.058, 2.501, 7.364], [0.634, 0.891, 9.21], [4.434, 5.265, 1.604], [9.242, 8.735, 0.557], [1.432, 6.578, 5.603], [3.973, 0.354, 6.443], [0.607, 8.257, 8.953], [9.242, 6.84, 2.64], [6.318, 10.453, 7.796], [4.003, 0.137, 3.812], [1.169, 1.323, 3.996], [9.892, 8.14, 4.975], [9.986, 6.048, 7.2], [3.133, 0.371, 1.386], [6.514, 5.985, 10.092], [4.693, 2.726, 0.828], [10.083, 3.43, 8.796], [7.346, 3.191, 9.964], [6.226, 0.835, 5.236], [1.836, 2.413, 6.897], [2.154, 3.902, 1.955], [6.826, 8.498, 0.515], [2.414, 3.006, 9.807], [4.757, 2.081, 8.568], [8.517, 0.876, 0.215], [8.833, 8.614, 7.623], [7.236, 8.877, 5.598], [6.479, 9.411, 3.212], [5.068, 7.856, 8.607], [3.716, 9.996, 9.214], [9.159, 2.912, 3.237], [8.803, 0.65, 8.207], [9.774, 3.154, 6.109], [4.473, 3.025, 6.194], [6.936, 5.496, 7.497], [4.166, 8.028, 1.32]], "Ti": [[5.334, 9.644, 4.685], [0.593, 2.492, 9.973], [5.476, 6.113, 8.579], [7.916, 9.995, 6.89], [4.018, 9.274, 7.558], [2.983, 4.64, 0.458], [5.544, 1.625, 6.87], [4.885, 6.786, 2.588]], "Zr": [[0.543, 8.036, 7.034], [0.676, 4.576, 6.086], [3.804, 1.315, 10.254], [7.074, 1.335, 9.33], [3.411, 3.779, 7.826], [2.934, 9.188, 2.448], [8.354, 4.944, 3.504], [0.699, 3.152, 3.092], [3.075, 1.775, 5.012], [8.039, 6.825, 0.721], [7.746, 1.888, 4.337], [10.45, 1.522, 7.164], [0.053, 10.112, 4.476], [0.745, 7.051, 3.556], [7.708, 10.03, 1.439], [3.504, 6.952, 5.398], [7.97, 8.058, 3.909]]}}, "structure_relaxed_by_dft": {"cubic_cell_side_angstrom": 10.496, "positions_angstrom": {"Mg": [[5.955, 4.261, 0.503], [0.428, 7.485, 0.225], [5.112, 1.595, 2.469], [5.846, 4.805, 5.747], [9.846, 9.841, 9.568], [8.078, 3.963, 8.267], [3.472, 4.502, 3.375], [5.094, 8.889, 10.275], [8.196, 6.732, 6.839], [0.323, 5.375, 8.97], [8.38, 2.705, 1.271]], "O": [[4.28, 5.556, 6.92], [1.249, 8.094, 1.853], [4.837, 5.719, 4.313], [10.44, 2.624, 1.156], [1.746, 5.753, 10.424], [1.691, 8.966, 4.15], [2.026, 3.731, 4.689], [2.632, 6.358, 3.44], [4.237, 8.205, 3.801], [4.164, 2.733, 3.671], [8.986, 0.643, 5.632], [2.631, 8.241, 7.052], [9.515, 6.107, 10.171], [4.929, 8.377, 6.036], [7.694, 4.612, 1.642], [7.082, 3.753, 4.647], [4.31, 4.757, 9.415], [1.774, 4.859, 7.725], [5.799, 0.377, 0.22], [7.795, 6.328, 4.985], [10.438, 5.021, 3.943], [9.036, 9.868, 3.134], [6.694, 6.824, 2.629], [7.115, 1.51, 2.523], [0.582, 10.122, 6.516], [7.106, 2.426, 7.325], [0.668, 0.878, 9.219], [4.418, 5.291, 1.589], [9.235, 8.713, 0.589], [1.423, 6.589, 5.611], [4.0, 0.317, 6.356], [0.577, 8.303, 8.95], [9.218, 6.835, 2.631], [6.31, 10.405, 7.776], [4.014, 0.192, 3.681], [1.178, 1.323, 3.984], [9.882, 8.146, 4.958], [9.965, 5.993, 7.212], [2.837, 0.366, 1.26], [6.507, 5.974, 10.061], [4.686, 2.719, 0.87], [10.076, 3.36, 8.781], [7.317, 3.159, 9.94], [6.159, 0.935, 5.14], [1.882, 2.327, 6.894], [2.134, 3.914, 1.943], [6.829, 8.494, 0.488], [2.423, 2.992, 9.804], [4.755, 2.053, 8.548], [8.519, 0.872, 0.223], [8.785, 8.498, 7.538], [7.18, 9.015, 5.516], [6.445, 9.407, 3.164], [5.059, 7.817, 8.583], [3.763, 9.989, 9.179], [9.147, 2.963, 3.252], [8.815, 0.578, 8.236], [9.781, 3.122, 6.077], [4.498, 3.023, 6.192], [6.892, 5.405, 7.477], [4.158, 8.066, 1.317]], "Ti": [[5.32, 9.652, 4.652], [0.608, 2.465, 10.002], [5.45, 6.07, 8.561], [7.94, 9.941, 6.909], [4.044, 9.251, 7.534], [2.982, 4.638, 0.459], [5.548, 1.601, 6.851], [4.866, 6.813, 2.593]], "Zr": [[0.531, 8.039, 7.034], [0.656, 4.609, 6.06], [3.806, 1.294, 10.276], [7.065, 1.299, 9.322], [3.393, 3.727, 7.816], [2.888, 9.221, 2.404], [8.319, 4.978, 3.496], [0.693, 3.158, 3.101], [3.098, 1.78, 4.963], [8.026, 6.823, 0.713], [7.798, 1.933, 4.418], [10.47, 1.515, 7.187], [0.057, 10.116, 4.473], [0.729, 7.061, 3.55], [7.695, 10.024, 1.461], [3.5, 6.957, 5.393], [7.96, 8.071, 3.912]]}}, "run_times": ["melt and quench on the learned potential PET-MAD-S 1.6 (with VASP's single points, to correct its pressure), 6 runs (97 to 100 atoms): 5,232 to 6,647 s each on 4 vCPUs (AMD EPYC).", "r²SCAN+rVV10 relaxation in VASP, 6 runs (97 to 100 atoms): 286 to 2,197 s each on 16 vCPUs (AMD EPYC, Intel Xeon).", "r²SCAN response to a field in VASP, 4 runs (97 to 100 atoms): 1,408 to 1,925 s each on 16 vCPUs (AMD EPYC).", "r²SCAN+rVV10 force constants in VASP, 4 runs (97 to 100 atoms): 672 to 943 s each on 16 vCPUs (AMD EPYC).", "r²SCAN+rVV10 elastic constants in VASP, 6 runs (97 to 100 atoms): 944 to 1,512 s each on 16 vCPUs (AMD EPYC, Intel Xeon).", "HSE06 levels in VASP, 4 runs (97 to 100 atoms): 258 to 311 s each on 16 vCPUs (AMD EPYC).", "r²SCAN optical spectrum in VASP, 4 runs (97 to 100 atoms): 739 to 1,070 s each on 16 vCPUs (AMD EPYC, Intel Xeon)."]}